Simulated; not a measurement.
{"formula": "RbKLi2S2", "space_group": "P4mm", "property": "effective masses", "method": {"name": "r²SCAN without spin–orbit coupling or phonons, as the bare bands' conductivity masses, averaged over each edge's carriers at 300 K", "program": "The DFT code and BoltzTraP2 26.3.1", "known_error": "In our tests against HSE06 with spin–orbit coupling, r²SCAN's mean masses were 8% off for the electrons of 12 semiconductors and 13% off for the holes of nine, which were mostly too light."}, "notes": ["A carrier's mass is the harmonic mean over directions.", "The distance to the next band is the least at one k-point, among the states within 0.1 eV of the edge.", "Spin–orbit coupling splits a degenerate valence top, and can make the holes' density-of-states mass lighter.", "The remaining notes are on the crystal's structure and ground state.", "The gap in r²SCAN is typically 20 to 30% too narrow, by our tests."], "structure": {"cell": {"a": 4.358, "c": 7.16}, "sites": [["Rb", "1a", 0, 0, 0], ["K", "1b", 0.5, 0.5, 0.3233], ["Li", "2c", 0.5, 0, 0.6526], ["S", "1a", 0, 0, 0.4696], ["S", "1b", 0.5, 0.5, 0.8299]], "relaxed_in": "r²SCAN", "starting_structure": "a calculated one from the Open Quantum Materials Database"}, "values": {"electron_mass_mₑ": 0.38, "electron_masses_by_direction_mₑ": {"in the ab plane": 0.42, "along c": 0.33}, "electron_density_of_states_mass_mₑ": 0.37, "effective_density_of_conduction_states_at_300_K_per_cm3": 5.7e+18, "conduction_bottom_at": "Γ", "distance_to_the_next_conduction_band_eV": 0.68, "hole_mass_mₑ": 1.6, "hole_masses_by_direction_mₑ": {"in the ab plane": 1.1, "along c": 11}, "hole_density_of_states_mass_mₑ": 3.5, "effective_density_of_valence_states_at_300_K_per_cm3": 1.6e+20, "valence_top_at": "Z", "distance_to_the_next_valence_band_eV": 0.0}, "ground_state": {"method": "r²SCAN", "program": "dft", "energy_above_hull_meV_per_atom": 5, "magnetic_order": "none"}, "notes_on_the_results": {"notes": ["Two bands meet at the valence top, to within 5 meV."]}, "run_times": {"this_property": ["r²SCAN single point with band energies, 4 runs (6 atoms, 64 k-points): from 7 s (bands at 37 k-points) to 12 s (bands at 252 k-points) on 4 vCPUs (Intel Xeon), summing to 38 s.", "r²SCAN single point with band energies, 2 runs (6 atoms, 64 k-points, bands at 320 k-points): 4 to 5 s each on 16 vCPUs (AMD EPYC).", "BoltzTraP2, band interpolation and Boltzmann transport (6 atoms, 4 bands, 492 irreducible k-points): 17 s on 4 vCPUs (AMD EPYC).", "Together these used 6.1 vCPU-minutes."]}}